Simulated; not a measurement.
{"formula": "Co5Al", "space_group": "P-62m", "property": "relaxed structure and formation energy", "method": {"name": "r²SCAN", "program": "dft", "known_error": "On magnetic metals in our tests, it missed measured formation enthalpies by 0.08 eV per atom and volumes by 2% on average. Its competing phases and elements may have used any of our builds. Put on one zero, their energies agreed within 0.13 meV per atom in nine of ten, but about one magnetic run in fifty ended in another state."}, "notes": ["A learned potential took the relaxation's first steps, and DFT finished it. No distortion of lower symmetry was looked for, except any that an order of spins or orbitals brings, so the crystal may be unstable against one.", "The hull is built from a list of measured and predicted phases of these elements, in the same method. Most of those were relaxed by a learned potential and then loosely by DFT, which in a few left the potential's cell as it was.", "In our tests the cohesive energies of 22 transition metals missed by 0.4 eV per atom on average, and a compound carries its elements' errors in proportion.", "The states at the Fermi level are averaged over about 0.1 eV.", "A label such as Co1 counts that element's sites, in the structure's order.", "The formation energy is relative to ferromagnetic fcc Co (lower in r²SCAN than its usual form) and fcc Al.", "Our list of phases has no other structure of this formula, so none was compared.", "r²SCAN puts the magnetic metals Cr, Fe and Co too low in energy beside many of their compounds, so one that has been made can seem unstable, most of all where that element is among its competing phases. In our tests, the formation energies of CoSb, Co₂P, Zr₂Co, HfCo₂, FeGe, FeSi and Cr₃Si lay about 0.1 to 0.2 eV per atom above measured ones, but those of Pt's alloys with Cr or Fe (CrPt₃, FePt, FePt₃ and Fe₃Pt) lay about as far below.", "r²SCAN can give a metal moments that are too large, or that the real one lacks, and can choose the wrong order."], "structure": {"cell": {"a": 4.324, "c": 4.108}, "sites": [["Co", "2c", "1/3", "2/3", 0], ["Co", "3g", 0.3337, 0, 0.5], ["Al", "1a", 0, 0, 0]], "relaxed_in": "r²SCAN", "before_relaxation": {"source": "a calculated one from the Alexandria database", "space_group": "P-62m", "cell": {"a": 4.36, "c": 4.089}, "sites": [["Co", "2c", "1/3", "2/3", 0], ["Co", "3g", 0.3377, 0, 0.5], ["Al", "1a", 0, 0, 0]]}}, "values": {"formation_energy_eV_per_atom": -0.075, "energy_above_hull_meV_per_atom": 104, "cohesive_energy_eV_per_atom": 4.61, "band_gap_eV": 0.0, "states_at_fermi_level_per_eV_per_atom": 0.53, "unenhanced_sommerfeld_coefficient_mJ_per_K2_per_mol_of_atoms": 1.25, "density_g_per_cm3": 8.03, "volume_Å3_per_atom": 11.09, "magnetic_order": "ferromagnetic", "kind_of_order_is_decided_in_this_method": true, "net_moment_μB_per_formula_unit": 8.43, "dimensions_of_bonding": 3, "is_polar": false, "nearest_neighbours_Å": {"Co–Al": 2.5, "Co–Co": 2.5}, "neighbours": {"Co1": "9 Co (3 at 2.50 and 6 at 2.51 Å) and 3 Al at 2.50 Å [anticuboctahedron]", "Co2": "10 Co (6 at 2.50 and 4 at 2.51 Å) and 2 Al at 2.51 Å [anticuboctahedron]", "Al": "12 Co (6 at 2.50 and 6 at 2.51 Å) [anticuboctahedron]"}, "lowest_mixture_of_other_formulas": [{"formula": "Co", "share_of_atoms": 0.667}, {"formula": "CoAl", "space_group": "Pm-3m", "share_of_atoms": 0.333, "formation_energy_eV_per_atom": -0.537, "structure_is_from": "the Materials Project"}], "energy_above_that_mixture_meV_per_atom": 104}, "run_times": {"relaxation_and_ground_state": ["The learned potential PET-OMat, first guess at the structure, which DFT may not use (6 atoms): 9 s on 4 vCPUs (AMD EPYC).", "r²SCAN single point, 12 runs: from 4 s (6 atoms, 576 k-points, light settings) to 96 s (24 atoms, 144 k-points, spin-polarised, light settings) on 4 vCPUs, summing to 4.9 min.", "r²SCAN relaxation, 3 runs (6 atoms, spin-polarised): from 29 s (9×9×9 k-mesh, 7 steps) to 58 s (12×12×12 k-mesh, 5 steps) on 4 vCPUs (Intel Xeon), summing to 2.0 min.", "r²SCAN relaxation, 2 runs (spin-polarised): 5 s (12 atoms, 405 k-points, 7 steps) and 11 s (24 atoms, 140 k-points, 14 steps) on one H100 GPU.", "r²SCAN single point, with its SCF unconverged (6 atoms, 576 k-points, spin-polarised, light settings): 10 min on 4 vCPUs (Intel Xeon 6975P-C).", "r²SCAN single point (6 atoms, 576 k-points, spin-polarised, light settings): 50 s on one H100 GPU.", "r²SCAN single point, 2 runs (6 atoms, 576 k-points, spin-polarised, light settings): 2.2 to 2.5 min each on 4 vCPUs (Intel Xeon 6975P-C).", "r²SCAN single point with band energies (6 atoms, 12×12×12 k-mesh, bands at 255 k-points, spin-polarised): 49 s on 4 vCPUs (Intel Xeon 6975P-C).", "Together these used 91 vCPU-minutes and 66 s of an H100."]}}